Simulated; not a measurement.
{"formula": "GaN", "space_group": "P6_3mc", "property": "the elastic constants, and the bulk, shear and Young's moduli", "method": {"name": "small strains, starting from the crystal as relaxed in RPBE", "program": "our DFT code", "run_in": "RPBE", "as_run": ["Our DFT code strained the relaxed crystal, in RPBE."], "in_general": "The cell is strained slightly along each independent direction, its atoms are relaxed, and the elastic constants are read from the stresses, in the ground state's own method and magnetic order. The moduli are Hill's means for a dense polycrystal at 0 K. They say how a perfect crystal gives at first, and nothing of when it yields or breaks. Our DFT code, VASP or ABINIT gives the forces and stresses, and our own scripts fit the constants to them. Outside our DFT code they also relax the atoms, and they correct VASP's stress for its cutoff."}, "notes": ["Our DFT code strained the relaxed crystal, in RPBE."], "values": {"bulk_modulus_in_GPa": 161, "shear_modulus_in_GPa": 101, "Young's_modulus_in_GPa": 251}, "structure": {"cell": {"a": 3.244, "c": 5.282}, "sites": [["Ga", "2b", "1/3", "2/3", 0], ["N", "2b", "1/3", "2/3", 0.3769]], "relaxed_in": "RPBE", "starting_structure": "a calculated one from the Materials Project"}, "notes_on_the_results": {"notes": ["Elastic constants in GPa (atoms relaxed under strains of about 1%, x along a and y in the plane of a and b): C₁₁ = 308, C₁₂ = 103, C₁₃ = 72.5, C₃₃ = 337, C₄₄ = 87.0.", "A polycrystal, by Hill's mean: bulk modulus 161 GPa, shear modulus 101 GPa, Young's modulus 251 GPa, Poisson's ratio 0.24."]}, "run_times": {"this_calculation": ["Our DFT code, RPBE relaxation in a fixed cell for the elastic constants, 4 runs (4 atoms, 486 k-points): from 4 s (3 steps) to 12 s (4 steps) on 4 vCPUs (Intel Xeon), summing to 33 s."]}}